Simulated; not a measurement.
{"formula": "SrRuO4Cl", "space_group": "P-1", "property": "refractive index and optical absorption", "method": {"name": "r²SCAN by independent particles, moved to HSE06's gap, without excitons, local fields, phonons or spin–orbit coupling", "program": "dft", "known_error": "We have no test on magnets, and in our tests on 54 other crystals with direct gaps over 1.2 eV, it missed the refractive index measured below the gap by 3% on average."}, "notes": ["The onsets share the error of HSE06's gap. In our one test on a magnet of a 4d or 5d metal HSE06's gap was about 2 eV wider than the measured one, and in 44 magnetic insulators of 3d metals it missed by 0.7 eV on average.", "Coordinates of k are in the reciprocal axes of the conventional cell.", "The remaining notes are on the crystal's structure and ground state.", "r²SCAN can choose the wrong magnetic order, or give one to a crystal that really has none."], "caution": "Some of these results are doubtful; see the notes after them.", "structure": {"cell": {"a": 5.487, "b": 7.207, "c": 7.255, "alpha": 77.62, "beta": 72.03, "gamma": 82.16}, "sites": [["Sr", "2i", 0.2273, 0.381, 0.2222], ["Ru", "2i", 0.4096, 0.796, 0.3322], ["Cl", "2i", 0.1892, 0.7184, 0.9048], ["O", "2i", 0.1608, 0.6471, 0.461], ["O", "2i", 0.2793, 0.0135, 0.2471], ["O", "2i", 0.3864, 0.217, 0.5281], ["O", "2i", 0.4353, 0.3224, 0.8611]], "relaxed_in": "r²SCAN", "starting_structure": "a calculated one from the Alexandria database"}, "values": {"refractive_index_at_long_wavelengths": 2.07, "electronic_permittivity": 4.28, "refractive_index_at_589_nm": 1.91, "refractive_index_at_589_nm_by_polarisation": {"at 49° from c": 1.66, "nearly perpendicular to the bc plane": 1.91, "at 37° from b": 2.13}, "birefringence_at_long_wavelengths": 0.163, "birefringence_at_589_nm": 0.471, "abbe_number": null, "onset_of_direct_absorption_at_1_per_μm_eV": 1.64, "onset_above_band_gap_eV": 0.07, "onset_of_direct_absorption_at_10_per_μm_eV": 3.15, "direct_absorption_at_589_nm_per_μm": 1.7, "efficiency_of_an_ideal_solar_cell_0.5_μm_thick_by_direct_absorption_percent": 17.9}, "ground_state": {"method": "r²SCAN", "program": "dft", "energy_above_hull_meV_per_atom": 84, "magnetic_order": "ferromagnetic", "kind_of_order_is_decided_in_this_method": false}, "notes_on_the_results": {"notes": ["Every transition is moved up by 1.33 eV, which makes the least direct gap 1.64 eV, as in HSE06. The band gap in HSE06 is 1.57 eV, and without phonons nothing is absorbed between the two.", "The transition across r²SCAN's least direct gap, at the zone-boundary point k = (0, 0.5, 0), is weak: its Kane energy 2|p|²/m is 0.02 eV, as a mean over polarisations. No transition at that point up to 3.0 eV higher has a mean Kane energy of 1 eV.", "The polarisations' onsets lie close together: their spread, from where one reaches 1 per μm to where all do, is 0.06 eV.", "Up to 9 eV, the mean ε₂, smoothed by 0.1 eV, has 6 peaks, of which the lowest in energy and the most prominent are 1.6 at 1.8 eV, 3.0 at 3.7 eV, 3.9 at 4.9 eV and 3.9 at 6.9 eV.", "Light of 589 nm lies above the direct gap, so the index there is the real part of a complex one, which we haven't tested and which can change fast with the wavelength. The mean index rises by 0.2102 from 656 to 486 nm, for an Abbe number of 4.3, which doesn't count, since the crystal absorbs at or near those wavelengths.", "Sunlight (AM1.5G) offers 26.5 mA/cm² above the band gap of 1.57 eV, of which a film 500 nm thick on a mirror, with no reflection at its front, absorbs 15.5 by direct transitions. With only the radiative loss of a perfect absorber with that gap, a film's efficiency would be 17.9%. That is as uncertain as the absorption near the edge.", "The shift exceeds the gap that it corrects, so the strength of the absorption near the edge is uncertain. Where that absorption is strong, the index is uncertain too, even at long wavelengths. In a magnet one shift for all transitions is crude, and those within an ion's own shell, which colour many such crystals, are missing.", "The remaining notes are on the crystal's structure and ground state.", "The crystal's relaxation began in space group C2/m with 14 atoms in the primitive cell, and didn't keep that symmetry.", "The magnetic order is undecided, since the lowest states are too close to rank with confidence.", "The gap depends on the order: in r²SCAN and on the same k-points, another state, with opposed spins and no net moment, has a gap that is 0.09 eV wider.", "Without a U, the gap in r²SCAN of a compound with moments on an open d shell can be several times too narrow.", "The ground state leaves out spin–orbit coupling, which is strong on Ru, and can change or remove the moments, and with them the order and any gap."]}, "run_times": {"this_property": ["HSE06 single point with band energies (14 atoms, 36 k-points, bands at 9 k-points, spin-polarised): 52 s on 16 vCPUs (Intel Xeon).", "r²SCAN single point with independent-particle optics (14 atoms, 160 k-points, 131 bands, k·p interpolation between the k-points, spin-polarised): 91 s on 16 vCPUs (Intel Xeon).", "r²SCAN single point with independent-particle optics (14 atoms, 160 k-points, 1 k-point for the optics, 38 empty bands, spin-polarised): 87 s on 16 vCPUs (Intel Xeon).", "Together these used 61 vCPU-minutes."]}}